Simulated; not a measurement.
{"formula": "CrMn5Co6", "space_group": "Immm", "property": "Bader charges", "method": {"name": "r²SCAN, with Bader's analysis of the density", "program": "our DFT code", "known_error": "In our tests on over 100 crystals, our DFT code's and VASP's mean charges of an element differed by 0.01 e in the median, and by about 0.3 e at most, in perchlorates, where our DFT code's match a calculation with all the electrons."}, "notes": ["A Bader charge is not an oxidation state: in a salt it's usually smaller, and in an alloy it also counts how the atoms share the space.", "Our own script averages the atoms' charges, and gives any maximum of the density on a bond between two like atoms of a non-metal or metalloid to those atoms.", "Electrons between the atoms, as in an electride, count as an atom's unless the density has a maximum there.", "The remaining notes are on the crystal's structure and ground state.", "r²SCAN puts the magnetic metals Cr, Fe and Co too low in energy beside many of their compounds, so one that has been made can seem unstable, most of all where that element is among its competing phases.", "r²SCAN can give a metal moments that are too large, or that the real one lacks, and can choose the wrong order.", "r²SCAN's large moments on Mn made several metals' volumes over 5% too large in our tests."], "structure": {"cell": {"a": 4.056, "b": 5.743, "c": 12.13}, "sites": [["Cr", "2a", 0, 0, 0], ["Mn", "2d", 0.5, 0, 0.5], ["Mn", "4i", 0, 0, 0.3336], ["Mn", "4j", 0.5, 0, 0.1695], ["Co", "4h", 0, 0.2564, 0.5], ["Co", "8l", 0, 0.2458, 0.1638]], "relaxed_in": "r²SCAN", "starting_structure": "a calculated one from the Alexandria database"}, "values": {"mean_charges_e": {"Cr": 0.64, "Mn": 0.45, "Co": -0.48}, "mean_basin_volumes_Å3": {"Cr": 10.5, "Mn": 10.9, "Co": 12.7}}, "ground_state": {"method": "r²SCAN", "program": "our DFT code", "energy_above_hull_meV_per_atom": 78, "magnetic_order": "ferrimagnetic"}, "run_times": {"this_property": ["Our DFT code, r²SCAN single point with Bader charges (12 atoms, 576 k-points, spin-polarised): 85 s on 16 vCPUs (Intel Xeon)."]}}